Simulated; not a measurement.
{"formula": "SbPoBr", "space_group": "P3m1", "property": "effective masses", "method": {"name": "r²SCAN+rVV10 without spin–orbit coupling or phonons, as the bare bands' conductivity masses, averaged over each edge's carriers at 300 K", "program": "The DFT code and BoltzTraP2 26.3.1", "known_error": "In our tests on two lead chalcogenides, of whose gaps spin–orbit coupling takes much, masses without it were about four times the measured ones or more."}, "notes": ["A carrier's mass is the harmonic mean over directions.", "The distance to the next band is the least at one k-point, among the states within 0.1 eV of the edge.", "The remaining notes are on the crystal's structure and ground state.", "Nearly all the compounds of Po from which the hull is built are copies of like elements' compounds, so a missing competing phase is likelier than usual.", "Without spin–orbit coupling, the gap in r²SCAN+rVV10 of a compound of Pb, Bi or Po can be far wider than the real one, as it is in PbTe and Bi₂Te₃.", "With spin–orbit coupling a gap in r²SCAN+rVV10 is usually too narrow, so it needn't be nearer the real one than the gap without."], "caution": "Some of these results are doubtful; see the notes after them.", "values": {"electron_mass_mₑ": 0.12, "electron_masses_by_direction_mₑ": {"in the ab plane": 0.11, "along c": 0.17}, "electron_density_of_states_mass_mₑ": 0.11, "effective_density_of_conduction_states_at_300_K_per_cm3": 9.7e+17, "conduction_bottom_at": "A", "distance_to_the_next_conduction_band_eV": 0.91, "hole_mass_mₑ": 0.24, "hole_masses_by_direction_mₑ": {"in the ab plane": 0.31, "along c": 0.17}, "hole_density_of_states_mass_mₑ": 0.23, "effective_density_of_valence_states_at_300_K_per_cm3": 2.8e+18, "valence_top_at": "A", "distance_to_the_next_valence_band_eV": 1.07}, "structure": {"cell": {"a": 4.251, "c": 6.468}, "sites": [["Sb", "1a", 0, 0, 0], ["Po", "1b", "1/3", "2/3", 0.2742], ["Br", "1c", "2/3", "1/3", 0.7044]], "relaxed_in": "r²SCAN+rVV10", "starting_structure": "a guess, made by putting other elements into another crystal's structure, with its cell estimated from like compounds, by learned potentials and a fit to DFT's volumes"}, "ground_state": {"method": "r²SCAN+rVV10", "program": "dft", "energy_above_hull_meV_per_atom": 0, "magnetic_order": "none"}, "notes_on_the_results": {"notes": ["Spin–orbit coupling, which is left out, takes much of HSE06's gap, so the real masses may be far from these, and even several times lighter.", "With spin–orbit coupling HSE06 leaves little or no gap, so the real crystal may be a semimetal without these band edges."]}, "run_times": {"this_property": ["r²SCAN+rVV10 single point with band energies, 6 runs (3 atoms, 288 k-points): from 16 s (bands at 31 k-points) to 49 s (bands at 320 k-points) on 4 vCPUs (Intel Xeon), summing to 3.3 min.", "BoltzTraP2, band interpolation and Boltzmann transport (3 atoms, 2 bands, 365 irreducible k-points): 50 s on 4 vCPUs (AMD EPYC).", "Together these used 17 vCPU-minutes."]}}